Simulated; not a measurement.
{"molecule": "Rh(cod)", "what": "How (1,5-cyclooctadiene)rhodium ionises, takes up an electron and breaks into ions, in the gas", "formula": "C8H12Rh", "ligands": {"cod": "1,5-cyclooctadiene"}, "about": "Each species is calculated as one molecule in vacuum, in its lowest form found. Molecules are chosen to fill series, and some have never been made.", "series": ["The ions of M(cod), in the gas", "The ions of RhL (L neutral), in the gas", "Ions by the loss of cod from M(cod), in the gas", "Ions by the loss of L from RhL (L neutral), in the gas"], "method": {"program": "PySCF 2.15.1, with density fitting. Our own code converges most of its orbitals, by direct minimisation, moves the atoms, and does some of its sums in a faster order.", "structures": "Relaxed in ωB97X-D3(BJ) and def2-TZVP (def2-SVP on C and H past 12 atoms), with core potentials beyond Kr, and with diffuse s and p functions for an anion. Differences of its forces gave the harmonic vibrations. Hirshfeld's charges and spins rest on spherical, spin-restricted Hartree–Fock atoms in their ground configurations, with fractional fillings.", "search": "A neutral's shapes, conformers and spins were searched with the learned potential OrbMol-v2, and then with DFT. Each ion was relaxed in its likely spins, first in def2-SVP, from the neutral's structure, from forms that the potential proposed and, with up to 8 atoms, from stretched and bent ones. It's the lowest form that any start reached, even if its bonds changed. Other isomers weren't searched for, and may lie lower.", "energies": "Differences of single points on those structures, with all electrons and scalar relativity (X2C), in x2c-TZVPPall with diffuse s, p and d functions (on H, x2c-TZVPall with a diffuse s). Each electronic state is the lowest found in ωB97X-D3(BJ), and the other methods start from it. Open shells are unrestricted, and so is a singlet where that was found to lower it. The main method is ωB97M-V, whose VV10 term is added after convergence, and B2GP-PLYP is a double hybrid. Each species has the spin that is lowest in ωB97M-V, unless all three other functionals put another lower. PBE0, and r²SCAN more so, tend to spread a hole or an extra electron too widely, which makes such ions too stable. An anion counts only if it holds its electron, in ωB97M-V and at its own structure, since the energy of one that doesn't depends on the basis.", "shared_terms": "Every method's value includes the same spin–orbit shift, from two-component X2C with Boettger's screening, in a split-valence basis, with 30% exact and 70% non-collinear Slater exchange, whose spin part is scaled where a transition metal's spin would otherwise change. In tests that scaling itself lowered a state by up to 0.14 eV (2% of an ionisation energy), and which states had it isn't recorded. The shift can also miss much of a degenerate level's lowering, which matters most in small radicals of heavy metals. Adiabatic values and thresholds are for 0 K, with the same unscaled zero-point energies. Vertical ones have none. An affinity is positive where the anion lies below the neutral.", "neutrals_whose_search_was_refined_in_PBE0-D3(BJ)_in_dft": ["Rh(cod)", "cod"]}, "checks_against_measurements": ["On 24 measured vertical ionisation energies of transition metals' compounds (d⁰ and d¹⁰ halides and oxides, metallocenes and two carbonyls), ωB97M-V is off by a mean of 0.22 eV (2.3%), which passes the limit of 5% that was set beforehand, as do its trends. It had no case like this one, so this counts as unchecked.", "On 23 measured adiabatic ionisation energies of transition metals' compounds (small oxides, carbonyls, Cp compounds and three monofluorides), ωB97M-V is off by a mean of 0.22 eV (2.9%), which passes the limit of 5% that was set beforehand, as do its trends. It had no case like this one, so this counts as unchecked.", "On 36 measured adiabatic electron affinities of transition metals' compounds (mostly oxides and carbonyls, with only two halides), ωB97M-V is off by a mean of 0.20 eV (9.8%), which passes the limit of 12% that was set beforehand, as do its trends. It had no case like this one, so this counts as unchecked.", "On 14 measured vertical detachment energies (two thirds of them of metal halides' closed-shell anions), ωB97M-V is off by a mean of 0.13 eV (2.7%), but that is too few to judge. It gave no value for 1 more. Its mean signed error is -2.0%, and its largest is 0.22 eV. Its differences between related molecules are 17% off, and 5 of the 5 that are clearly not zero have the right sign. The other methods' mean errors are PBE0-D3(BJ) 11.1% on 14, r²SCAN-D4 15.0% on 14, B2GP-PLYP-D3(BJ) 5.4% on 14, CCSD(T) 1.2% on 14.", "On 16 measured thresholds of dissociative ionisation (of halomethanes, three hydrides and three carbonyls), ωB97M-V is off by a mean of 0.25 eV (2.1%), which passes the limit of 3% that was set beforehand, as do its trends. It had no case like this one, so this counts as unchecked.", "Vertical affinities and the other thresholds have no check of their own."], "check_of_the_search": "120 of these molecules, of up to 25 atoms, were drawn at random and calculated again from other starts, with twice the search. Of 63 main-group ones, 59 kept their ionisation energies and adiabatic affinity within 0.05 eV (about 0.5% of an ionisation energy), and in 1 a value changed by over 0.2 eV or only one search found the ion. Of 57 with a transition metal, 54 kept their ionisation energies and adiabatic affinity within 0.05 eV (about 0.5% of an ionisation energy), and in none a value changed by over 0.2 eV or only one search found the ion.", "check_in_a_second_code": "Psi4 1.11 repeated ωB97M-V's single points for 56 small molecules drawn at random, from its own first guess and with no search for the electronic state. Of 99 adiabatic ionisation energies and affinities, 88 agree within 0.02 eV (about 0.2% of an ionisation energy, or 1% of an affinity), and 9 differ by over 0.1 eV. In 8 of those Psi4's total energies are the higher, as they would be if it stopped in a higher state. The median difference is 0.3 meV. ", "doubts": ["One determinant may give only part of the spin–orbit lowering of the free Rh, so thresholds that produce it may be too high.", "One determinant may give only part of the spin–orbit lowering of the free Rh⁺, so thresholds that produce it may be too high.", "One determinant may give only part of the spin–orbit lowering of the free Rh⁻, so thresholds that produce it may be too high.", "Some of these results are doubtful; see the notes after them."], "ionisation": {"vertical_ionisation_energy": {"eV": {"ωB97M-V": 6.0, "PBE0-D3(BJ)": 6.01, "r²SCAN-D4": 6.0, "B2GP-PLYP-D3(BJ)": 6.09}, "agreement": "They agree on its sign, and span 0.09 eV (1% of ωB97M-V's).", "of_which_eV": {"spin–orbit": 0.0}}, "adiabatic_ionisation_energy": {"eV": {"ωB97M-V": 5.95, "PBE0-D3(BJ)": 5.91, "r²SCAN-D4": 5.91, "B2GP-PLYP-D3(BJ)": 5.95}, "agreement": "They agree on its sign, and span 0.04 eV (1% of ωB97M-V's).", "of_which_eV": {"zero-point": 0.07, "spin–orbit": 0.0}}, "the_ion's_relaxation_from_the_neutral's_structure_in_ωB97M-V_eV": -0.12, "the_orbital_that_is_emptied_in_ωB97M-V": {"percent_on": {"Rh 4d": 59, "C 2p": 33, "beyond the free atoms' filled and partly filled shells": 5}, "rms_radius_Å": 1.7, "without_that_electron_it_is_a": "singlet"}}, "attachment": {"adiabatic_electron_affinity": {"eV": {"ωB97M-V": 0.02, "PBE0-D3(BJ)": -0.02, "r²SCAN-D4": 0.1, "B2GP-PLYP-D3(BJ)": 0.3}, "agreement": "They leave its sign open, as one is within 0.05 eV of zero, and span 0.32 eV.", "of_which_eV": {"zero-point": 0.1, "spin–orbit": 0.0}}, "anion's_vertical_detachment_energy": {"eV": {"ωB97M-V": 0.34, "PBE0-D3(BJ)": 0.26, "r²SCAN-D4": 0.32, "B2GP-PLYP-D3(BJ)": 0.58}, "agreement": "They agree on its sign, and span 0.32 eV (94% of ωB97M-V's).", "of_which_eV": {"spin–orbit": 0.0}}, "the_extra_electron's_orbital_in_the_relaxed_anion_in_ωB97M-V": {"percent_on": {"Rh 4d": 60, "C 2p": 28, "beyond the free atoms' filled and partly filled shells": 8}, "rms_radius_Å": 1.8, "without_that_electron_it_is_a": "doublet"}, "notes": ["At the neutral's structure, Rh(cod)⁻ isn't bound in these calculations, so no vertical affinity is given."]}, "breaking": {"a_threshold_is": "The least energy that an electron has to bring, for two parts at rest in their lowest forms. An ion can appear later than that, since no barrier or rate of breaking is calculated, and attachment happens only at the molecule's resonances, which aren't calculated either. A negative threshold means that the step gives out energy. To break a bond into neutrals or an ion pair, an electron usually has to excite the molecule first, which can take several eV more than the energy given. Only the breaks that are listed were calculated, and another, such as one within a ligand or the loss of H2 or HX, may need less.", "breaks": [{"parts": [{"species": "Rh", "name": "rhodium atom", "spins": {"Rh": "quartet", "Rh⁺": "triplet", "Rh⁻": "triplet"}, "in_ωB97M-V_eV": {"adiabatic ionisation energy": 7.11, "adiabatic electron affinity": 1.0}}, {"species": "cod", "name": "1,5-cyclooctadiene", "spins": {"cod": "singlet", "cod⁺": "doublet"}, "in_ωB97M-V_eV": {"adiabatic ionisation energy": 8.54}, "notes": ["No form of cod⁻ was found that holds its electron and lies less than 1 eV above cod, in ωB97X-D3(BJ) and without zero-point energy."]}], "thresholds": [{"bond dissociation energy at 0 K": "Rh(cod) → Rh + cod", "eV": {"ωB97M-V": 2.75, "PBE0-D3(BJ)": 2.82, "r²SCAN-D4": 3.15, "B2GP-PLYP-D3(BJ)": 3.12}, "agreement": "They agree on its sign, and span 0.40 eV (15% of ωB97M-V's).", "of_which_eV": {"zero-point": -0.01, "spin–orbit": -0.06}}, {"dissociative ionisation": "e⁻ + Rh(cod) → Rh⁺ + cod + 2 e⁻", "eV": {"ωB97M-V": 9.85, "PBE0-D3(BJ)": 10.35, "r²SCAN-D4": 10.85, "B2GP-PLYP-D3(BJ)": 10.52}, "agreement": "They agree on its sign, and span 1.00 eV (10% of ωB97M-V's).", "of_which_eV": {"zero-point": -0.01, "spin–orbit": -0.07}, "dissociation_energy_of_Rh(cod)⁺_into_these_in_ωB97M-V_eV": 3.9}, {"dissociative ionisation": "e⁻ + Rh(cod) → Rh + cod⁺ + 2 e⁻", "eV": {"ωB97M-V": 11.28, "PBE0-D3(BJ)": 11.16, "r²SCAN-D4": 11.39, "B2GP-PLYP-D3(BJ)": 11.64}, "agreement": "They agree on its sign, and span 0.48 eV (4% of ωB97M-V's).", "of_which_eV": {"zero-point": -0.07, "spin–orbit": -0.06}, "dissociation_energy_of_Rh(cod)⁺_into_these_in_ωB97M-V_eV": 5.33}, {"dissociative attachment": "e⁻ + Rh(cod) → Rh⁻ + cod", "eV": {"ωB97M-V": 1.74, "PBE0-D3(BJ)": 1.91, "r²SCAN-D4": 2.14, "B2GP-PLYP-D3(BJ)": 2.15}, "agreement": "They agree on its sign, and span 0.41 eV (24% of ωB97M-V's).", "of_which_eV": {"zero-point": -0.01, "spin–orbit": -0.07}, "dissociation_energy_of_Rh(cod)⁻_into_these_in_ωB97M-V_eV": 1.76}, {"ion pair": "e⁻ + Rh(cod) → Rh⁻ + cod⁺ + e⁻", "eV": {"ωB97M-V": 10.28, "PBE0-D3(BJ)": 10.25, "r²SCAN-D4": 10.38, "B2GP-PLYP-D3(BJ)": 10.67}, "agreement": "They agree on its sign, and span 0.42 eV (4% of ωB97M-V's).", "of_which_eV": {"zero-point": -0.07, "spin–orbit": -0.07}}]}], "notes": ["In ωB97M-V the lowest dissociative ionisation here is e⁻ + Rh(cod) → Rh⁺ + cod + 2 e⁻, at 9.85 eV. It's the lowest in the other methods too."]}, "structures": [{"species": "Rh(cod)", "spin": "doublet", "⟨S²⟩_in_ωB97M-V": 0.76, "in_ωB97X-D3(BJ)": {"parts": [{"part": "Rh", "count": 1, "Hirshfeld_charge_e": 0.22, "Hirshfeld_spin": 0.86}, {"part": "cod", "count": 1, "distances_Å": {"Rh–C": [2.114, 2.114, 2.123, 2.123]}, "Hirshfeld_charge_e": -0.22, "Hirshfeld_spin": 0.14}], "zero_point_energy_eV": 4.968, "atoms_Å": "Rh 0.000 0.000 0.000; C 2.766 0.583 0.836; C 1.919 1.168 1.992; C 0.441 0.801 1.916; C -0.524 1.603 1.275; C -0.228 2.891 0.526; C 0.982 2.804 -0.434; C 1.182 1.421 -1.045; C 2.013 0.436 -0.475; H 3.115 -0.421 1.124; H 3.678 1.194 0.698; H 2.334 0.813 2.948; H 2.017 2.265 2.018; H 0.079 0.109 2.689; H -1.567 1.491 1.604; H -0.082 3.730 1.232; H -1.129 3.140 -0.058; H 1.904 3.104 0.088; H 0.847 3.541 -1.241; H 0.980 1.339 -2.121; H 2.411 -0.335 -1.150"}}, {"species": "Rh(cod)⁺", "spin": "singlet", "spins_relaxed": ["singlet", "triplet"], "starts_relaxed": {"by the learned potential": 22, "by DFT": 3}, "in_ωB97X-D3(BJ)": {"parts": [{"part": "Rh", "count": 1, "Hirshfeld_charge_e": 0.54}, {"part": "cod", "count": 1, "distances_Å": {"Rh–C": [2.061, 2.061, 2.079, 2.079]}, "Hirshfeld_charge_e": 0.46}], "zero_point_energy_eV": 5.034, "atoms_Å": "Rh 0.000 0.000 0.000; C 2.777 0.589 0.856; C 1.937 1.183 1.998; C 0.472 0.794 1.862; C -0.500 1.593 1.208; C -0.232 2.911 0.512; C 0.980 2.829 -0.430; C 1.141 1.425 -0.995; C 1.972 0.431 -0.417; H 3.143 -0.408 1.144; H 3.675 1.199 0.656; H 2.316 0.822 2.964; H 2.018 2.279 2.029; H 0.098 0.058 2.589; H -1.550 1.418 1.490; H -0.104 3.710 1.264; H -1.132 3.173 -0.063; H 1.908 3.120 0.083; H 0.854 3.538 -1.260; H 0.890 1.300 -2.059; H 2.306 -0.378 -1.085"}}, {"species": "Rh(cod)⁻", "spin": "singlet", "spins_relaxed": ["singlet", "triplet"], "electronic_energies_of_other_low_spins_over_this_one_eV": {"triplet": {"ωB97M-V": 0.01, "PBE0-D3(BJ)": -0.18, "r²SCAN-D4": -0.17, "B2GP-PLYP-D3(BJ)": 0.17}}, "starts_relaxed": {"by the learned potential": 28, "by DFT": 5}, "in_ωB97X-D3(BJ)": {"parts": [{"part": "Rh", "count": 1, "Hirshfeld_charge_e": 0.01}, {"part": "cod", "count": 1, "distances_Å": {"Rh–C": [2.003, 2.004, 2.165, 2.166]}, "Hirshfeld_charge_e": -1.01}], "zero_point_energy_eV": 4.866, "atoms_Å": "Rh 0.000 0.000 0.000; C 2.784 0.591 0.790; C 1.882 1.127 1.941; C 0.401 0.726 1.824; C -0.645 1.587 1.325; C -0.300 2.879 0.589; C 0.899 2.760 -0.396; C 1.088 1.355 -0.996; C 2.060 0.391 -0.538; H 3.199 -0.388 1.091; H 3.662 1.271 0.696; H 2.286 0.762 2.904; H 1.959 2.226 1.996; H 0.079 0.017 2.610; H -1.609 1.608 1.854; H -0.089 3.721 1.287; H -1.198 3.185 0.020; H 1.830 3.069 0.108; H 0.758 3.492 -1.213; H 0.873 1.314 -2.082; H 2.631 -0.180 -1.286"}}], "notes_on_the_results": {"doubts": ["ωB97M-V lies 0.49 eV outside the other functionals' range for e⁻ + Rh(cod) → Rh⁺ + cod + 2 e⁻, so the main value is unsure. In smaller compounds of transition metals where it did so, CCSD(T) usually lay towards the others.", "The methods disagree on the spin of Rh(cod)⁻: the triplet is lower in PBE0-D3(BJ) and r²SCAN-D4, by up to 0.18 eV. The relaxed Rh(cod)⁻ is taken as the singlet in every method.", "The doublet of Rh lies too close to its quartet to be sure of its spin."]}, "run_times": ["ωB97X-D3(BJ) relaxations of a neutral species, with its vibrations, and its single points in four functionals and with spin–orbit coupling, and its ions at that structure, its Hartree–Fock orbitals and its dipole in small fields, in PySCF, 2 runs (20 to 21 atoms): 596 to 2,645 s each on 8 vCPUs (AMD EPYC).", "search over the ions' shapes, conformers and spins, with the learned potential OrbMol-v2, 2 runs (20 to 21 atoms): 59 to 85 s each on 4 vCPUs (AMD EPYC, Intel Xeon).", "ωB97X-D3(BJ) relaxations of a cation, with its vibrations, and its single points in four functionals and with spin–orbit coupling, in PySCF, 2 runs (20 to 21 atoms): 1,053 to 1,079 s each on 8 vCPUs (AMD EPYC, Intel Xeon).", "ωB97X-D3(BJ) relaxations of an anion, with its vibrations, and its single points in four functionals and with spin–orbit coupling, in PySCF (21 atoms): 1,604 s on 8 vCPUs (AMD EPYC).", "ωB97X-D3(BJ) relaxations of a neutral species, with its vibrations, and its single points in four functionals and with spin–orbit coupling, and its ions at that structure, its Hartree–Fock orbitals and its dipole in small fields, in PySCF (1 atoms): 111 s on 4 vCPUs (AMD EPYC).", "ωB97X-D3(BJ) relaxations of a cation, with its vibrations, and its single points in four functionals and with spin–orbit coupling, in PySCF (1 atoms): 38 s on 4 vCPUs (AMD EPYC).", "ωB97X-D3(BJ) relaxations of an anion, with its vibrations, and its single points in four functionals and with spin–orbit coupling, in PySCF (1 atoms): 69 s on 4 vCPUs (AMD EPYC).", "ωB97X-D3(BJ) relaxations of an anion, in PySCF (20 atoms): 167 s on 8 vCPUs (AMD EPYC)."]}